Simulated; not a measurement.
{"material": "amorphous SiO₂/largely crystalline HfO₂ with an oxide layer of Y, at 10.9×10¹⁴ cations/cm²", "family": "thinner and thicker dipole layers between amorphous silica and largely crystalline hafnia", "design": {"dopant": "Y", "codopant": null, "share": 50, "cations": 12}, "added_cations_1e14_per_cm2": {"Y": 10.88}, "method": "Learned potentials made this structure. NEP89 quenched the two films, and PET-MAD relaxed them, and then, with every mass set to 25 u, melted the middle of the stack at 5000 K, held it at 3200 K for 4.5 ps, cooled it to 1400 K in 9 ps and then to 100 K, and relaxed it. r²SCAN at 500 eV (PAW, Γ point, dipole correction) then relaxed it for up to 12 steps, towards 0.12 eV/Å. Atoms tagged 0 stayed where the potentials put them, and those tagged 2 moved as one body. The undoped stacks' and crystalline oxides' values were calculated beforehand in the DFT code, with the same PAW files. A threshold shift is the vacuum step of a blank, which is the same stack with a layer of HfO₂, less this stack's. The blank's layer has as many cations as this one. What HSE06 adds to the blank is taken from a blank with eight. No cell was tested for whether bonds still join the silica to the hafnia.", "check_against_measurements": "At this dose the method failed its check. With La, Al and Y, mean shifts from the blank were 0.37 V off, where predicting no shift gives 0.29, though the three came out in the measured order. From the stack with no layer, which wasn't the check's zero, they were 0.20 V off. The measured values were interpolated or scaled from other doses, and the other elements and quantities are unchecked at this one. Measured with Y alone, in other stacks: −0.14 V for 0.1 nm of its oxide, and −0.22 V for 0.7 nm (Zheng et al., IEEE Transactions on Electron Devices, 2022).", "limits": "There is no silicon channel, gate metal or fixed charge, and the layer was put at the interface by hand. The potentials have no explicit long-range electrostatics. PET-MAD's energies favour large dipoles more than r²SCAN's do, so it probably exaggerates differences between layers. The slab's free faces can set its gap. The melt's height is fixed by an assumed volume for each oxide, which the added thickness mostly repeats.", "note": "This is one small glass. Its step scatters from glass to glass by 0.6 to 1.2 V, depending on the layer, so only the mean of many is a prediction. A state's shares are as the DFT code divides it among the atoms, and another division would give other shares.", "zero_of_the_shifts": "The blank only adds HfO₂ to HfO₂, which should shift nothing, yet its vacuum step lies 0.41 ± 0.05 V from that of the stack with no layer, for an unknown cause. So the zero of these shifts is unsure by about that much, and those from the blank were mostly more negative than the measured ones.", "threshold_shift_of_all_cells_V": {"mean": -0.667, "standard_error": 0.079, "cells": 128, "mean_from_the_stack_with_no_layer": -0.257}, "r2SCAN": {"vacuum_step_hafnia_less_silica_eV": -1.967, "slab_gap_eV": 3.581, "highest_filled_state_shares": {"O": 0.95, "Si": 0.01, "Hf": 0.01, "Y": 0.03}, "lowest_empty_state_shares": {"O": 0.44, "Si": 0.0, "Hf": 0.55, "Y": 0.01}, "threshold_shift_V": 0.084, "largest_force_left_eV_per_angstrom": 0.096, "dopants": {"Y": {"effective_coordination_number": 5.5, "oxygen_bond_angstrom": 2.302, "share_of_its_oxygens_on_Si": 0.44, "share_of_its_oxygens_on_Hf": 0.6}}, "Si_O_Si_bridges": 38, "oxygens_on_one_Si": 20, "O_O_bonds": 0}, "structure_from_the_learned_potentials": {"cell_angstrom": [10.5, 10.5, 31.0], "elements": "O O O Si O O O Si Si Si O O O O Si O O O O O O O O O O Si Si O O O Si Si O Si O O Si O O O Si Si Si O Si O O Si O O O O O O O O Si O Si O O Si Si O Si O Si Si O Si O O O Hf O O Hf O O Hf O O O Hf O O Hf Hf Hf O O Hf Hf O O O Hf Hf O O O O O O O Hf O Hf Hf Hf O O O O O O O Hf O O Hf O O Hf O Hf O O O Hf Hf O Hf O O O O O O O O Hf Hf O O O Y Y O O O O O O Y Y O O Y O Y O O Y Y O O O Y Y Y O O Y", "tags": "100111011010110110000010100110101110001000001010011100100010110000110111221221111112122221112211212222122111121212221111221121111111212112222121111111111111111111111111111111", "positions_angstrom": [[9.376, 9.063, 12.826], [8.244, 7.063, 5.346], [1.873, 1.411, 7.165], [1.746, 6.104, 11.873], [3.069, 3.296, 15.085], [2.296, 6.276, 10.36], [1.326, 9.439, 7.434], [6.588, 4.848, 10.861], [10.259, 2.881, 9.707], [7.905, 9.722, 8.642], [0.796, 10.068, 16.636], [9.821, 8.393, 6.624], [9.367, 6.625, 14.248], [9.808, 2.171, 11.079], [4.308, 3.884, 6.555], [1.978, 2.062, 12.257], [5.334, 1.562, 15.271], [9.495, 9.501, 8.971], [7.973, 9.884, 5.431], [5.726, 4.216, 5.831], [7.394, 2.097, 5.698], [3.8, 10.243, 7.66], [0.554, 7.062, 12.296], [7.485, 3.846, 7.748], [7.336, 5.675, 9.636], [7.238, 3.66, 6.135], [0.405, 1.994, 6.915], [1.35, 3.126, 9.831], [5.601, 9.755, 16.701], [1.698, 5.361, 7.901], [4.512, 6.874, 12.182], [2.68, 9.256, 8.282], [5.912, 3.513, 10.156], [3.273, 9.648, 11.326], [2.089, 9.832, 12.378], [7.784, 0.582, 7.761], [1.443, 4.853, 6.371], [3.001, 4.612, 5.86], [3.552, 3.753, 10.839], [8.394, 4.509, 5.356], [8.338, 4.94, 8.606], [3.43, 1.327, 7.555], [1.965, 6.646, 8.84], [0.536, 7.417, 8.898], [10.158, 7.805, 13.481], [4.382, 4.26, 8.158], [9.443, 4.272, 9.604], [0.031, 8.687, 8.027], [7.431, 8.528, 7.603], [2.577, 9.711, 9.849], [0.74, 8.393, 14.6], [4.235, 8.253, 11.285], [0.649, 3.451, 6.278], [0.347, 5.81, 5.568], [7.126, 9.71, 10.054], [4.195, 2.248, 6.468], [9.213, 5.822, 5.883], [9.158, 5.789, 7.51], [6.282, 0.257, 15.511], [9.852, 1.128, 6.034], [3.099, 6.313, 12.762], [2.068, 3.298, 11.259], [8.248, 0.815, 6.207], [3.086, 7.684, 8.222], [8.273, 8.459, 6.188], [10.147, 2.132, 8.31], [1.603, 3.848, 15.578], [4.43, 3.338, 9.518], [3.798, 1.894, 9.027], [1.435, 9.73, 15.192], [4.455, 0.164, 11.882], [5.371, 5.86, 11.296], [9.109, 1.062, 23.378], [5.186, 9.899, 24.079], [4.887, 6.561, 21.739], [3.912, 2.756, 25.276], [5.385, 6.219, 23.766], [8.334, 7.789, 20.131], [9.466, 7.944, 22.984], [0.986, 4.253, 21.051], [6.412, 4.182, 17.759], [9.776, 5.524, 21.332], [1.202, 8.0, 20.144], [2.805, 7.782, 25.023], [8.904, 5.489, 18.542], [1.017, 4.432, 23.583], [5.279, 2.686, 23.736], [7.739, 1.019, 24.914], [0.348, 6.428, 23.566], [1.152, 5.402, 19.344], [3.285, 4.258, 18.029], [3.004, 7.586, 21.196], [2.565, 4.435, 24.886], [3.366, 9.737, 25.471], [8.837, 3.848, 23.098], [7.264, 6.683, 22.693], [10.447, 2.63, 23.843], [9.905, 1.144, 19.958], [5.984, 8.168, 24.568], [6.834, 6.007, 25.263], [3.771, 4.339, 23.24], [6.3, 4.405, 23.359], [0.318, 7.361, 17.769], [8.699, 9.54, 24.876], [1.111, 8.377, 24.113], [1.065, 9.256, 18.457], [1.538, 0.708, 19.297], [2.498, 6.245, 17.974], [7.917, 4.742, 21.503], [7.96, 7.641, 24.438], [3.764, 1.603, 17.966], [9.108, 2.689, 25.396], [8.912, 1.644, 18.202], [1.434, 2.765, 25.448], [1.536, 6.191, 25.327], [1.089, 0.773, 23.908], [0.399, 10.285, 21.513], [6.547, 7.719, 20.981], [6.542, 5.584, 20.165], [2.701, 3.182, 20.571], [10.196, 9.869, 23.315], [3.839, 7.809, 23.364], [0.488, 2.422, 21.853], [6.507, 0.825, 21.161], [6.123, 0.076, 25.654], [6.316, 6.329, 18.056], [6.02, 9.44, 21.978], [8.036, 3.206, 20.352], [4.672, 6.469, 16.896], [10.044, 6.827, 19.637], [8.299, 3.576, 18.286], [1.158, 2.749, 16.761], [7.871, 4.333, 24.761], [3.416, 9.571, 20.722], [6.402, 0.958, 23.349], [1.779, 6.19, 22.025], [5.427, 2.566, 21.573], [6.633, 2.772, 25.244], [9.264, 6.065, 24.774], [3.789, 0.96, 23.4], [3.99, 6.047, 25.285], [2.099, 2.659, 18.54], [2.664, 1.156, 25.047], [0.216, 3.059, 19.463], [1.233, 4.55, 11.991], [5.397, 7.479, 13.381], [9.676, 5.962, 16.291], [9.443, 3.726, 12.804], [1.073, 0.642, 14.429], [6.103, 9.824, 14.197], [3.071, 9.643, 15.085], [9.192, 1.788, 13.669], [7.78, 0.428, 16.098], [6.193, 0.296, 19.292], [3.286, 1.098, 13.758], [0.009, 0.473, 12.44], [3.572, 6.358, 19.711], [9.703, 9.795, 18.91], [4.306, 9.993, 18.581], [7.567, 4.463, 12.053], [6.296, 9.363, 12.027], [0.372, 3.776, 14.55], [5.849, 8.094, 19.089], [4.73, 8.176, 15.381], [4.484, 4.528, 20.848], [2.865, 8.375, 17.821], [1.541, 5.365, 16.268], [7.598, 7.379, 17.02], [2.267, 0.836, 21.523], [9.736, 1.79, 15.785], [4.7, 3.163, 16.694], [8.92, 3.828, 16.393], [8.361, 0.545, 21.0], [7.675, 9.548, 18.044]]}, "structure_after_r2SCAN": {"cell_angstrom": [10.5, 10.5, 31.0], "elements": "O O O Si O O O Si Si Si O O O O Si O O O O O O O O O O Si Si O O O Si Si O Si O O Si O O O Si Si Si O Si O O Si O O O O O O O O Si O Si O O Si Si O Si O Si Si O Si O O O Hf O O Hf O O Hf O O O Hf O O Hf Hf Hf O O Hf Hf O O O Hf Hf O O O O O O O Hf O Hf Hf Hf O O O O O O O Hf O O Hf O O Hf O Hf O O O Hf Hf O Hf O O O O O O O O Hf Hf O O O Y Y O O O O O O Y Y O O Y O Y O O Y Y O O O Y Y Y O O Y", "tags": "100111011010110110000010100110101110001000001010011100100010110000110111221221111112122221112211212222122111121212221111221121111111212112222121111111111111111111111111111111", "positions_angstrom": [[9.324, 9.024, 12.7], [8.244, 7.063, 5.346], [1.873, 1.411, 7.165], [1.733, 6.076, 11.841], [3.011, 3.23, 14.916], [2.313, 6.243, 10.341], [1.326, 9.439, 7.434], [6.551, 4.833, 10.821], [10.263, 2.896, 9.686], [7.905, 9.722, 8.642], [0.718, 10.028, 16.494], [9.821, 8.393, 6.624], [9.295, 6.582, 14.091], [9.798, 2.148, 11.026], [4.308, 3.884, 6.555], [1.964, 2.005, 12.172], [5.286, 1.499, 15.163], [9.495, 9.501, 8.971], [7.973, 9.884, 5.431], [5.726, 4.216, 5.831], [7.394, 2.097, 5.698], [3.8, 10.243, 7.66], [0.525, 7.037, 12.191], [7.485, 3.846, 7.748], [7.324, 5.673, 9.624], [7.238, 3.66, 6.135], [0.405, 1.994, 6.915], [1.348, 3.154, 9.801], [5.533, 9.676, 16.552], [1.698, 5.361, 7.901], [4.48, 6.842, 12.1], [2.68, 9.256, 8.282], [5.921, 3.473, 10.128], [3.24, 9.619, 11.294], [2.056, 9.769, 12.344], [7.784, 0.582, 7.761], [1.443, 4.853, 6.371], [3.001, 4.612, 5.86], [3.561, 3.733, 10.835], [8.394, 4.509, 5.356], [8.338, 4.94, 8.606], [3.43, 1.327, 7.555], [1.965, 6.646, 8.84], [0.536, 7.417, 8.898], [10.101, 7.768, 13.353], [4.382, 4.26, 8.158], [9.44, 4.284, 9.61], [0.031, 8.687, 8.027], [7.431, 8.528, 7.603], [2.54, 9.729, 9.831], [0.668, 8.345, 14.49], [4.184, 8.224, 11.225], [0.649, 3.451, 6.278], [0.347, 5.81, 5.568], [7.118, 9.716, 10.036], [4.195, 2.248, 6.468], [9.213, 5.822, 5.883], [9.158, 5.789, 7.51], [6.225, 0.19, 15.392], [9.852, 1.128, 6.034], [3.076, 6.317, 12.744], [2.071, 3.28, 11.23], [8.248, 0.815, 6.207], [3.086, 7.684, 8.222], [8.273, 8.459, 6.188], [10.147, 2.132, 8.31], [1.545, 3.775, 15.402], [4.432, 3.329, 9.509], [3.798, 1.894, 9.027], [1.384, 9.678, 15.061], [4.417, 0.135, 11.833], [5.299, 5.824, 11.191], [8.977, 0.977, 23.153], [5.053, 9.814, 23.854], [4.771, 6.467, 21.526], [3.779, 2.671, 25.052], [5.252, 6.134, 23.541], [8.2, 7.713, 19.892], [9.339, 7.864, 22.756], [0.855, 4.172, 20.839], [6.352, 4.1, 17.565], [9.644, 5.441, 21.117], [1.087, 7.911, 19.968], [2.673, 7.697, 24.798], [8.823, 5.421, 18.321], [0.885, 4.347, 23.359], [5.146, 2.601, 23.511], [7.607, 0.934, 24.69], [0.215, 6.343, 23.341], [1.056, 5.336, 19.16], [3.238, 4.183, 17.925], [2.885, 7.507, 21.007], [2.433, 4.35, 24.661], [3.234, 9.652, 25.247], [8.712, 3.77, 22.883], [7.139, 6.602, 22.466], [10.314, 2.545, 23.618], [9.797, 1.083, 19.774], [5.852, 8.083, 24.343], [6.701, 5.922, 25.039], [3.639, 4.254, 23.016], [6.167, 4.32, 23.134], [0.23, 7.294, 17.584], [8.567, 9.455, 24.652], [0.978, 8.292, 23.889], [0.973, 9.193, 18.3], [1.437, 0.652, 19.113], [2.398, 6.183, 17.796], [7.784, 4.654, 21.294], [7.828, 7.556, 24.213], [3.682, 1.536, 17.788], [8.975, 2.604, 25.171], [8.842, 1.564, 18.007], [1.302, 2.68, 25.224], [1.403, 6.106, 25.102], [0.957, 0.688, 23.683], [0.298, 10.198, 21.308], [6.414, 7.626, 20.755], [6.437, 5.507, 19.947], [2.566, 3.088, 20.406], [10.064, 9.784, 23.09], [3.706, 7.724, 23.14], [0.327, 2.326, 21.618], [6.4, 0.742, 20.952], [5.99, -0.009, 25.429], [6.234, 6.239, 17.848], [5.908, 9.346, 21.759], [7.949, 3.125, 20.149], [4.589, 6.366, 16.697], [9.931, 6.76, 19.438], [8.248, 3.501, 18.077], [1.108, 2.675, 16.579], [7.739, 4.248, 24.537], [3.296, 9.492, 20.523], [6.27, 0.873, 23.125], [1.659, 6.107, 21.825], [5.313, 2.489, 21.342], [6.5, 2.687, 25.02], [9.131, 5.98, 24.549], [3.656, 0.875, 23.176], [3.858, 5.962, 25.06], [2.023, 2.581, 18.36], [2.532, 1.07, 24.822], [0.106, 3.008, 19.237], [1.247, 4.524, 11.972], [5.418, 7.414, 13.27], [9.62, 5.876, 16.098], [9.356, 3.654, 12.73], [1.028, 0.598, 14.316], [6.05, 9.773, 14.08], [3.018, 9.591, 14.988], [9.13, 1.7, 13.558], [7.728, 0.319, 15.961], [6.098, 0.194, 19.102], [3.258, 1.055, 13.674], [-0.022, 0.421, 12.332], [3.463, 6.299, 19.523], [9.616, 9.714, 18.743], [4.206, 9.92, 18.386], [7.49, 4.466, 12.044], [6.279, 9.334, 11.962], [0.31, 3.745, 14.396], [5.722, 7.998, 18.874], [4.679, 8.094, 15.232], [4.352, 4.446, 20.583], [2.771, 8.294, 17.65], [1.499, 5.281, 16.104], [7.498, 7.292, 16.816], [2.15, 0.772, 21.32], [9.682, 1.656, 15.655], [4.629, 3.125, 16.527], [8.858, 3.724, 16.196], [8.247, 0.454, 20.793], [7.589, 9.442, 17.883]]}, "run_times": ["melt and quench of 2 cells with the learned potential PET-MAD, 64 runs (174 atoms): 2,222 to 5,512 s each on 4 vCPUs (AMD EPYC, Intel Xeon).", "r²SCAN relaxation, 128 runs (174 atoms): 111 to 937 s each on 16 vCPUs (AMD EPYC, Intel Xeon).", "HSE06 single point, 4 runs (174 atoms): 446 to 554 s each on 16 vCPUs (AMD EPYC)."]}